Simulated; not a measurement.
{"formula": "Cd2Cr2O7", "space_group": "P-1", "property": "electric field gradients and quadrupole couplings", "method": {"name": "r²SCAN+U (U = 1 eV on Cr)", "program": "dft", "known_error": "In our tests on 74 crystals, none a known magnet or with a U, 83 quadrupole couplings lay typically 10% from the measured ones, but small ones can be far off, and in four salts with nearly degenerate d orbitals Fe's Mössbauer splittings were mostly 1.6 to 3 times too large."}, "notes": ["The gradients are for atoms at rest. Vzz is the tensor's principal value of largest size. A coupling is the size of eQVzz/h, for the isotope's tabulated quadrupole moment Q (Stone, IAEA, INDC(NDS)-0833, 2021). A site's number counts its element's sites in the structure's order.", "The gradients are those of the magnetic state, whose order, uneven filling of the orbitals or slight distortion can give a site a gradient or an asymmetry that the structure's symmetry forbids. Where it makes a site's atoms differ, the largest is given. An NQR line leaves out the hyperfine field of that order, which would split it.", "The remaining notes are on the crystal's structure and ground state.", "r²SCAN+U can choose the wrong magnetic order, or give one to a crystal that really has none."], "caution": "Some of these results are doubtful; see the notes after them.", "values": {"sites": {"Cd1": {"Vzz_1e21_V_per_m2": -16.4, "asymmetry": 0.47}, "Cd2": {"Vzz_1e21_V_per_m2": -9.09, "asymmetry": 0.43}, "Cr1": {"Vzz_1e21_V_per_m2": 0.68, "asymmetry": 0.54, "isotope": "53Cr", "quadrupole_coupling_size_MHz": 2.47, "highest_NQR_line_MHz": 1.29}, "Cr2": {"Vzz_1e21_V_per_m2": 3.01, "asymmetry": 0.78, "isotope": "53Cr", "quadrupole_coupling_size_MHz": 10.9, "highest_NQR_line_MHz": 5.99}, "O1": {"Vzz_1e21_V_per_m2": 3.86, "asymmetry": 0.28, "Vzz_axis": "at 13° to its shortest bond (to Cr)", "isotope": "17O", "quadrupole_coupling_size_MHz": 2.39, "highest_NQR_line_MHz": 0.706}, "O2": {"Vzz_1e21_V_per_m2": 4.67, "asymmetry": 0.97, "Vzz_axis": "at 13° to its shortest bond (to Cr)", "isotope": "17O", "quadrupole_coupling_size_MHz": 2.89, "highest_NQR_line_MHz": 0.769}, "O3": {"Vzz_1e21_V_per_m2": 3.44, "asymmetry": 0.21, "Vzz_axis": "towards a neighbouring Cr", "isotope": "17O", "quadrupole_coupling_size_MHz": 2.13, "highest_NQR_line_MHz": 0.633}, "O4": {"Vzz_1e21_V_per_m2": -7.7, "asymmetry": 0.38, "Vzz_axis": "at 90° to its shortest bond (to Cr)", "isotope": "17O", "quadrupole_coupling_size_MHz": 4.77, "highest_NQR_line_MHz": 1.39}, "O5": {"Vzz_1e21_V_per_m2": 3.25, "asymmetry": 1.0, "isotope": "17O", "quadrupole_coupling_size_MHz": 2.01, "highest_NQR_line_MHz": 0.532}, "O6": {"Vzz_1e21_V_per_m2": -3.0, "asymmetry": 0.88, "Vzz_axis": "at 87° to its shortest bond (to Cr)", "isotope": "17O", "quadrupole_coupling_size_MHz": 1.85, "highest_NQR_line_MHz": 0.5}, "O7": {"Vzz_1e21_V_per_m2": -4.41, "asymmetry": 0.21, "Vzz_axis": "at 84° to its shortest bond (to Cr)", "isotope": "17O", "quadrupole_coupling_size_MHz": 2.73, "highest_NQR_line_MHz": 0.813}}}, "structure": {"cell": {"a": 6.591, "b": 6.859, "c": 6.961, "alpha": 81.13, "beta": 66.12, "gamma": 80.05}, "sites": [["Cd", "2i", 0.2491, 0.0387, 0.2542], ["Cd", "2i", 0.2488, 0.6478, 0.6553], ["Cr", "2i", 0.212, 0.156, 0.7512], ["Cr", "2i", 0.2811, 0.5507, 0.1479], ["O", "2i", 0.0198, 0.7289, 0.0888], ["O", "2i", 0.123, 0.3497, 0.2446], ["O", "2i", 0.1558, 0.9915, 0.6299], ["O", "2i", 0.2598, 0.7175, 0.3232], ["O", "2i", 0.3599, 0.0384, 0.8847], ["O", "2i", 0.3542, 0.3182, 0.5729], ["O", "2i", 0.4337, 0.5917, 0.8684]], "relaxed_in": "r²SCAN+U (U = 1 eV on Cr)", "starting_structure": "a guess, made by putting other elements into another crystal's structure, and relaxing or resizing it with learned potentials"}, "ground_state": {"method": "r²SCAN+U", "program": "dft", "energy_above_hull_meV_per_atom": 35, "magnetic_order": "ferromagnetic", "kind_of_order_is_decided_in_this_method": false}, "notes_on_the_results": {"notes": ["By Löwdin's projections, O2's p orbital along the axis of Vzz holds 1.59 electrons, and the two across it 1.74 each on average; O4's p orbital along the axis of Vzz holds 1.80 electrons, and the two across it 1.63 each on average; O7's p orbital along the axis of Vzz holds 1.75 electrons, and the two across it 1.62 each on average. These counts move charge from anions to cations, so they compare only between sites with like neighbours, and to about 0.03 electron. In our tests an imbalance of under 0.2 electron followed the gradient poorly.", "Where the asymmetry is near 1, Vzz's sign and axis say little.", "The remaining notes are on the crystal's structure and ground state.", "The magnetic order is undecided, since the lowest states are too close to rank with confidence.", "The gap depends on the order: in r²SCAN+U and on the same k-points, another state, with opposed spins and no net moment, has a gap that is 0.13 eV wider.", "The electrons with a U may settle in several states, and this is the lowest that a search found in this cell.", "In our tests on oxides of tetravalent or pentavalent Cr, so narrow a gap in r²SCAN with a U was typically a quarter of HSE06's. So it may be several times too narrow, though the only one that we could set against measurement was too wide."]}, "run_times": {"this_property": ["r²SCAN+U single point with electric field gradients (22 atoms, 192 k-points, spin-polarised): 1.9 min on 16 vCPUs (Intel Xeon).", "r²SCAN+U single point (22 atoms, 192 k-points, spin-polarised): 2.3 min on 16 vCPUs (Intel Xeon).", "Together these used 67 vCPU-minutes."]}}